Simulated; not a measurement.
{"formula": "Ti3Te4", "space_group": "C2/m", "property": "magnetic moments under pressure", "method": {"name": "r²SCAN+rVV10, from cells of slightly less and more volume with the shape and atoms relaxed, at 0 K", "program": "dft", "known_error": "In our tests of r²SCAN on three strongly magnetic metals, the net moment's fall with pressure was within 12% of the measured one in two of them, but three times too small in YFe₂, and in 29 crystals whose d ln m/d ln V was 1 or more, another meta-GGA found no magnetic order in half, and typically differed by a factor of two in the rest."}, "notes": ["The values leave out spin–orbit coupling.", "The remaining notes are on the crystal's structure and ground state.", "r²SCAN+rVV10 can give a metal moments that are too large, or that the real one lacks, and can choose the wrong order."], "caution": "Some of these results are doubtful; see the notes after them.", "structure": {"cell": {"a": 14.508, "b": 3.856, "c": 6.979, "beta": 117.91}, "sites": [["Ti", "2a", 0, 0, 0], ["Ti", "4i", 0.2506, 0, 0.2981], ["Te", "4i", 0.1092, 0, 0.4517], ["Te", "4i", 0.3634, 0, 0.0308]], "relaxed_in": "r²SCAN+rVV10", "starting_structure": "a calculated one from the Materials Project"}, "values": {"log_moment_slope_with_log_volume": null, "hydrostatic_bulk_modulus_GPa": null}, "ground_state": {"method": "r²SCAN+rVV10", "program": "dft", "energy_above_hull_meV_per_atom": 0, "magnetic_order": "ferrimagnetic"}, "notes_on_the_results": {"notes": ["Under pressure the cell has a strain that costs next to nothing, so no slope is given.", "Its elastic constants didn't settle whether the structure is mechanically stable, and these results are for it with its symmetry kept.", "The remaining notes are on the crystal's structure and ground state.", "Spin–orbit coupling takes the ground state's density of states at the Fermi level from 0.54 to 0.69 per eV per atom."]}, "run_times": {"this_property": ["r²SCAN+rVV10 relaxation in a fixed cell, 4 runs (7 atoms, 512 k-points, spin-polarised): from 74 s (3 steps) to 3.5 min (4 steps) on 16 vCPUs (AMD EPYC), summing to 9.3 min.", "r²SCAN+rVV10 relaxation in a fixed cell, 2 runs (7 atoms, 512 k-points, spin-polarised, 6 steps): 12 to 16 min each on 32 vCPUs (Intel Xeon).", "r²SCAN+rVV10 relaxation in a fixed cell, with its SCF unconverged, 2 runs (7 atoms, 512 k-points, spin-polarised, 1 step): 1.9 to 2.0 min each on 16 vCPUs (AMD EPYC).", "Together these used 18 vCPU-hours."]}}